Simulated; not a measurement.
{"formula": "Mn4Fe2Sb3", "space_group": "P-4m2", "property": "Mössbauer parameters", "of": {"nucleus": "57Fe"}, "method": {"name": "r²SCAN", "program": "dft", "known_error": ""}, "notes": ["The parameters are for atoms at rest. Velocities are for the γ ray of 14.41 keV. The splitting has the sign of eQVzz, for the excited level's tabulated quadrupole moment Q of +160 mb (Stone, IAEA, INDC(NDS)-0833, 2021). A site's number counts its element's sites in the structure's order.", "The isomer shift is against α-iron, at room temperature, from the density at the nucleus by a straight line that is fitted to the measured shifts of 37 sites. A negative field opposes the moment. The field's orbital and dipolar parts are left out. It isn't given as a value for a metal that is under two thirds Fe or has a platinum metal, since in our tests it was 8 to 20 T too small in FeNi, FePt and FeRh, so a small one can even have the wrong sign.", "Spin–orbit coupling is left out, which can move the gradients at and beside Sb. In our tests it moved some heavy elements' by next to nothing, and Bi's in Bi₂Se₃ by over half.", "The gradients are those of the magnetic state, whose order, uneven filling of the orbitals or slight distortion can give a site a gradient or an asymmetry that the structure's symmetry forbids.", "The remaining notes are on the crystal's structure and ground state.", "r²SCAN puts the magnetic metals Cr, Fe and Co too low in energy beside many of their compounds, so one that has been made can seem unstable, most of all where that element is among its competing phases.", "In square sheets of Fe in tetrahedra, r²SCAN gives moments that are too large, and often a gap. Real crystals with such sheets are mostly metals, with smaller moments or, as in FeSe and LiFeAs, no magnetic order.", "r²SCAN can give a metal moments that are too large, or that the real one lacks, and can choose the wrong order.", "r²SCAN's large moments on Mn made several metals' volumes over 5% too large in our tests."], "caution": "Some of these results are doubtful; see the notes after them.", "values": {"sites": {"Fe1": {"isomer_shift_mm_per_s": 0.55, "quadrupole_splitting_mm_per_s": -0.58, "Vzz_1e21_V_per_m2": -3.51, "asymmetry": 0, "Vzz_axis": "along c", "contact_hyperfine_field_T": null, "spin_moment_in_atomic_sphere_μB": 2.65}, "Fe2": {"isomer_shift_mm_per_s": 0.55, "quadrupole_splitting_mm_per_s": -0.58, "Vzz_1e21_V_per_m2": -3.49, "asymmetry": 0, "Vzz_axis": "along c", "contact_hyperfine_field_T": null, "spin_moment_in_atomic_sphere_μB": 2.65}, "Fe3": {"isomer_shift_mm_per_s": 0.58, "quadrupole_splitting_mm_per_s": -0.16, "Vzz_1e21_V_per_m2": -0.95, "asymmetry": 0.02, "Vzz_axis": "along c", "contact_hyperfine_field_T": null, "spin_moment_in_atomic_sphere_μB": 2.55}}, "mean_isomer_shift_mm_per_s": 0.57}, "structure": {"cell": {"a": 4.028, "c": 19.817}, "sites": [["Mn", "2e", 0, 0, 0.3327], ["Mn", "2g", 0, 0.5, 0.0985], ["Mn", "2g", 0, 0.5, 0.4325], ["Mn", "2g", 0, 0.5, 0.7672], ["Fe", "1a", 0, 0, 0], ["Fe", "1b", 0.5, 0.5, 0], ["Fe", "2f", 0.5, 0.5, 0.3327], ["Sb", "2g", 0, 0.5, 0.2388], ["Sb", "2g", 0, 0.5, 0.5735], ["Sb", "2g", 0, 0.5, 0.9089]], "relaxed_in": "r²SCAN", "starting_structure": "a calculated one from the Alexandria database"}, "ground_state": {"method": "r²SCAN", "program": "dft", "energy_above_hull_meV_per_atom": 59, "magnetic_order": "antiferromagnetic", "kind_of_order_is_decided_in_this_method": false}, "notes_on_the_results": {"notes": ["At Fe1 the calculation gives a contact hyperfine field of −6.4 T.", "At Fe2 the calculation gives a contact hyperfine field of −6.3 T.", "At Fe3, a coarser mesh of k-points changes the quadrupole splitting by 0.02 mm/s.", "At Fe3 the calculation gives a contact hyperfine field of −10.5 T.", "By Löwdin's projections, Fe1's d orbitals hold 6.87 electrons, and dxy + dx²−y² − (dxz + dyz)/2 − dz² is −0.19, with z along the axis of Vzz; Fe2's d orbitals hold 6.87 electrons, and dxy + dx²−y² − (dxz + dyz)/2 − dz² is −0.19, with z along the axis of Vzz; Fe3's d orbitals hold 6.90 electrons, and dxy + dx²−y² − (dxz + dyz)/2 − dz² is −0.07, with z along the axis of Vzz. These counts move charge from anions to cations, so they compare only between sites with like neighbours, and to about 0.03 electron. A positive imbalance makes Vzz more positive, but uneven p orbitals, which aren't counted, often outweigh it.", "The remaining notes are on the crystal's structure and ground state.", "The magnetic order is undecided, since the lowest states are too close to rank with confidence."]}, "run_times": {"this_property": ["r²SCAN single point with electric field gradients, 2 runs (36 atoms, spin-polarised): 3.4 min (100 k-points) and 4.9 min (162 k-points) on 16 vCPUs (Intel Xeon).", "r²SCAN single point (36 atoms, 144 k-points, spin-polarised): 5.9 min on 16 vCPUs (Intel Xeon).", "Together these used 3.8 vCPU-hours."]}}